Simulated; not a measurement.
{"formula": "CaNi2Ge", "space_group": "P6_3/mmc", "property": "orbital make-up of the electronic states", "method": {"name": "r²SCAN, with Löwdin's projections of the states", "program": "our DFT code", "known_error": "In our tests on 61 crystals, our DFT code and VASP agreed within 0.05 eV on a centre and 1 point on a share nine times in ten, but another choice of orbitals often changes a share by 10 to 60% of itself, and typically moves a centre by 0.1 eV, or by 0.3 for an early metal's d and 0.7 for a metal's p."}, "notes": ["Our DFT code projects the states on free atoms' orbitals, made orthogonal by Löwdin's method, and our own script averages over energy, so counts and shares are approximate.", "A shell's centre is the mean energy of the middle 80% of its filled states, over all its element's atoms, and its marks are the means around their 10% and 90% points. Its count includes its share of the bonds, so a formally empty shell has one too.", "Energies are from the Fermi level, and states are counted down to −12 eV, or −17 for Ge 4s and Ge 4p. A shell may have gaps between its marks, so its centre is a mean and needn't be a level. Weight in a distant band can pull a mark far out, and the centre too.", "Densities of states are of both spins, and are converged to about 5%, except beside narrow peaks and in dips. Those at the Fermi level are averaged over about 0.1 eV, so beside a steep edge they take in its tail.", "The rest of the states lies in shells that aren't named, such as most elements' outer s, or in no orbital, as between the atoms. Most metals' empty p shells aren't projected on, so their neighbours' counts and shares take in part of that weight.", "The empty d shell of Ca is projected on for the shares, and not for the counts.", "The d shell of Ca is wide enough to take in part of the neighbours' states, so its weight at the Fermi level can be too high."], "values": {"filled_shells": {"Ni 3d": {"electrons_per_atom": 9.0, "centre_eV": -1.9, "lower_mark_eV": -3.4, "upper_mark_eV": -0.9}, "Ge 4s": {"electrons_per_atom": 1.5, "centre_eV": -9.49, "lower_mark_eV": -10.5, "upper_mark_eV": -5.4}, "Ge 4p": {"electrons_per_atom": 3.6, "centre_eV": -3.57, "lower_mark_eV": -5.6, "upper_mark_eV": -0.8}}, "states_at_the_fermi_level_per_eV_per_atom": 0.54, "mean_states_per_eV_per_atom_in_ranges_from_the_fermi_level": {"−1.5 to 0 eV": 1.33, "−0.3 to 0 eV": 0.57, "0 to 0.3 eV": 0.5, "0 to 1.5 eV": 0.5}, "shares_at_the_fermi_level_percent": {"Ni 3d": 52, "Ge 4p": 19, "Ca 3d": 11, "Ge 4s": 1, "the rest": 17}, "states_at_the_fermi_level_per_eV_per_atom_of_its_element": {"Ca 3d": 0.24, "Ni 3d": 0.57, "Ge 4s": 0.023, "Ge 4p": 0.4}}, "structure": {"cell": {"a": 4.055, "c": 9.782}, "sites": [["Ca", "2c", "1/3", "2/3", 0.25], ["Ni", "4f", "1/3", "2/3", 0.5377], ["Ge", "2a", 0, 0, 0]], "relaxed_in": "r²SCAN", "starting_structure": "a calculated one from the Open Quantum Materials Database"}, "ground_state": {"method": "r²SCAN", "program": "our DFT code", "energy_above_hull_meV_per_atom": 1, "magnetic_order": "none"}, "notes_on_the_results": {"notes": ["Within 1.5 eV of the Fermi level the density of states, per eV and atom and averaged over about 0.1 eV, is highest (3.50) at −1.05 eV. It stays above half of that from −1.38 to −0.88 eV. Within 1.5 eV of the Fermi level it is lowest (0.42) at +0.55 eV."]}, "run_times": {"this_property": ["Our DFT code, r²SCAN single point with density of states, 2 runs (8 atoms, 400 k-points, 2,527-point k-mesh for the density of states): 36 to 38 s each on 4 vCPUs (AMD EPYC).", "Of these, the runs added for the analysis of the shells (methods run: r²SCAN) used 2.4 vCPU-minutes.", "Of these, the runs added for the analysis of the Fermi level (methods run: r²SCAN) used 2.5 vCPU-minutes.", "A calculation may also rest on runs that weren't added for it."]}}